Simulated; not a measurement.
{"step": "TiCpCl3* → TiCpCl2* + Cl*", "covered_by": "Ti*, 26 in the cell, or 19.0 a nm²", "abbreviations": {"Cp": "cyclopentadienyl, C5H5"}, "face": "γ-TiAl(110)", "about": "Part of a network of reactions for the thermal atomic layer deposition of TiAl on itself. The slab was cut from the crystal at rev-vdW-DF2's lattice (a = 2.808, c = 4.064 Å), and is 8.4 Å thick, with its lowest 57% of atoms held and Al outermost. Its indices are those of the usual four-atom cell, whose a is √2 times that one. In rev-vdW-DF2 it had the lowest surface energy, by only 1 to 3%, of 8 endings of 5 low-index faces that aren't polar, each in its smallest cell, at chemical potentials midway between those of the film's equilibria with its two neighbouring solids. In rev-vdW-DF2's tests of this slab with Cl, CO and an adatom, a finer k-mesh than the energies' moved an energy of adsorption by up to 0.02 eV (1.3%), a wider cell (where the site was the same) by 0.02 eV (1.4%), and more held layers by 0.09 eV (6.0%), where the percentages are of those energies' mean size. The film is taken to be this form of the crystal, though it may grow in another, or be amorphous. The clean slab has no moment in rev-vdW-DF2, but r²SCAN+rVV10 has a magnetic state that is 5 meV an atom lower, which isn't used.", "method": "Plane-wave PAW DFT in our DFT code. rev-vdW-DF2 made the structures and vibrations, from starts that learned potentials proposed, and r²SCAN+rVV10, optB88-vdW and RPBE are single points on those structures. optB88-vdW is close kin to rev-vdW-DF2, so their agreement shows little. RPBE has no dispersion, so it binds large fragments too weakly, to the slab and to each other. A star marks what is adsorbed. Energies are electronic, with no zero-point energy unless they say so. PET-MAD ran with D3 dispersion. The slab is Al48Ti36, with its lowest 48 atoms held, in a cell of 1.37 nm² by 30 Å, with a dipole correction. Its k-mesh is 2×2 shifted for structures and 3×3 for energies, which are extrapolated from a Gaussian smearing of 0.2 eV. Each energy had a search for lower electronic states. rev-vdW-DF2's also tested for a magnet, and the other methods have spin only where it found one. In a bond or a structure the slab's atoms are marked (s) and the layer's (l), and z is from the slab's highest atom under the layer alone. Atoms count as bonded within 1.22 times the sum of their covalent radii plus 0.1 Å, and hollows of different stacking aren't told apart. Wavenumbers are with the slab held still, so by the reduced mass the stretch of a bond to one of its atoms is too low, by up to about half where that atom is much the lighter. The layer is held still too, so the stretch of a heavy atom's bond to one of its light atoms can be several times too low. The layer serves as the surface. Its atoms stay near their places in the lowest arrangement found in which all touch the slab, and none of the slab's moves by over about 1.8 Å. Each energy is taken against that layer alone. Whatever the equation names is added to the whole layer. Whether such a layer would form, or last at a process's temperature, isn't tested here. Each reactant and product is at its lowest found, in a cell of its own with the whole layer.", "the_layer_alone_in_rev-vdW-DF2": {"copies_by_their_bonds": {"Ti to 4 Al and 1 Ti": 12, "Ti to 1 Al": 10, "Ti to 2 Al": 4}, "contacts_of_bonding_length_between_copies": {"Ti–Ti": 82}}, "search": "The learned potential PET-MAD began 18 scans and 40 guesses with the bonds half made, and refined the lowest. Another search began from a low pose of TiCpCl3* that DFT had relaxed. DFT tried only the lowest few paths, and a lower one may exist. Moves between sites are taken to be faster than the step.", "known_errors": ["Against 15 barriers of small molecules on Ru, Rh, Ir and NiAl, derived from measurements (three are those of functionals that match molecular beams, one of them RPBE), the mean absolute error was 0.41 eV (46% of the mean size) in rev-vdW-DF2, 0.50 (55%) in r²SCAN+rVV10, 0.35 (39%) in optB88-vdW and 0.16 (18%) in RPBE. On average rev-vdW-DF2 put the 7 from the gas 0.56 eV (77%) too low, the 5 splittings on the surface 0.29 eV (31%) too low and the 3 recombinations 0.28 eV (22%) too high. In rev-vdW-DF2, 29 differences between them of over 0.2 eV (0.87 on average) were 58% off, and 86% had the right sign. So rev-vdW-DF2 missed our pass mark (0.2 eV and 25%, with differences under 50% off and 85% right in sign). RPBE met it. Trends between faces are barely tested. No measured case had a halogen, a precursor or a large ligand, or was on Mo or a silicide.", "In all 26 whole reactions that were checked against tabulated enthalpies (of metal halides, carbonyls and RuO₄), all four methods put the way from the gaseous precursor to the film too far uphill, by a mean 1.6 to 1.9 eV a molecule (47% to 57% of the mean size). Their spread doesn't show this error, and how it's shared among the steps is unknown.", "That check is of clean faces. Among spectators only two values were checked, water's binding among O on Ru and CO's barrier to burning among O on Rh (with 0.44 of a layer, against the measured 0.5), and the mean absolute error was 0.18 eV (20% of the mean size) in rev-vdW-DF2, 0.33 (37%) in r²SCAN+rVV10, 0.18 (21%) in optB88-vdW and 0.27 (30%) in RPBE. These are too few for a pass.", "A lower arrangement may exist. A fragment that is no step's reactant has seldom had such a start.", "Of 161 random states and tops on covered faces, a search twice as long from another seed found one lower by over 0.1 eV for 29 (18%), by 1.12 eV at most, and only a higher one for 25. It found one for 1 of the 2 that had none.", "In 14 random cases with no spin in the narrower cells, VASP's r²SCAN+rVV10 gave the saddles' heights over their two ends within 0.008 eV of this program's on average (1.0% of their mean size), and 0.04 eV at worst."], "outcome": "The top is a saddle that was converged on DFT's forces, with a negative curvature along its mode. DFT relaxations from its two sides gave the structures before and after it. Those could stop at 0.05 eV/Å, so either may be a shelf and no true minimum.", "top_above_the_reactants_eV": {"covered": {"rev-vdW-DF2": 0.29, "r²SCAN+rVV10": 0.29, "optB88-vdW": 0.3, "RPBE": 0.45, "range": "0.16 eV, 48% of their mean size (0.01 eV without RPBE)"}}, "top_above_the_free_molecule_eV": {"covered": {"r²SCAN+rVV10": -6.26, "optB88-vdW": -5.74, "RPBE": -3.93, "signs": "agree"}}, "rates": {"about": "By transition-state theory, at kT/h over the highest in free energy of the top and the two sides, with no tunnelling, diffusion or count of equivalent paths. Where two fragments meet, a constant is per site, and is to be multiplied by both coverages. The adsorbate's atoms vibrate harmonically on a rigid slab, with imaginary modes and those under 50 cm⁻¹ raised to that, which understates the entropy of what is loosely bound. They leave out the layer's own vibrations and the entropy of its arrangements. The products apart have no energy here, so no rise to them is counted.", "°C": [200, 300, 400], "forward": {"rev-vdW-DF2_zero_point_change_to_the_top_eV": -0.02, "rev-vdW-DF2_prefactor_over_the_top_at_300_°C_per_s": "6.9e+12", "log10_rate_constant_per_s": {"rev-vdW-DF2": [10.0, 10.5, 10.9], "r²SCAN+rVV10": [9.9, 10.5, 10.8], "optB88-vdW": [9.9, 10.4, 10.8], "RPBE": [8.2, 9.1, 9.6], "range": [1.8, 1.4, 1.3], "range_without_RPBE": [0.1, 0.1, 0.1]}}}, "in_rev-vdW-DF2": {"apart": {"TiCpCl3*": "Ti to 4 Ti; C to 1 Ti (×2); Cl to 1 Ti; Cl to 2 Ti (×2)"}, "along_the_path": {"before": {"eV_against_the_top_on_the_structures_mesh": -0.3, "parting_Ti1–Cl13_Å": 2.62, "bonded": "Ti to 4 Ti; C to 1 Ti (×2); Cl to 1 Ti; Cl to 2 Ti (×2)"}, "top": {"eV_against_the_top_on_the_structures_mesh": 0.0, "parting_Ti1–Cl13_Å": 2.94, "bonded": "Ti to 4 Ti; C to 1 Ti (×2); Cl to 2 Ti (×2); Cl to 3 Ti"}, "after": {"eV_against_the_top_on_the_structures_mesh": -0.38, "parting_Ti1–Cl13_Å": 4.42, "bonded": "Ti to 4 Ti; C to 1 Ti (×2); Cl to 2 Ti; Cl to 3 Ti (×2)"}}, "at_the_top": {"bonds_to_the_slab_Å": {"Ti1–Ti(l)": [2.87, 2.89, 3.13, 3.17], "C8–Ti(l)": [2.54], "C10–Ti(l)": [2.51], "Cl12–Ti(l)": [2.44, 2.73], "Cl13–Ti(l)": [2.45, 2.58], "Cl14–Ti(l)": [2.51, 2.6, 2.6]}, "own_bonds_Å": {"Ti1–C2": 2.34, "Ti1–C4": 2.37, "C2–C4": 1.41, "Ti1–C6": 2.34, "C4–C6": 1.41, "Ti1–C8": 2.33, "C6–C8": 1.43, "Ti1–C10": 2.33, "C2–C10": 1.43, "C8–C10": 1.44, "Ti1–Cl12": 2.6, "Ti1–Cl13": 2.94, "Ti1–Cl14": 2.6}, "bader_charge_e": "not given, as its basins were doubtful", "work_function_eV": {"the_layer_alone": 3.67, "with_it": 3.52}, "wavenumbers_cm-1": "92i 56 59 78 95 128 137 147 157 170 182 189 204 219 240 304 336 353 562 575 705 717 785 798 824 834 879 974 988 1041 1054 1097 1240 1322 1351 1407 1411 2964 2972 3132 3148 3154"}}, "notes": ["TiCpCl3* is bound differently on the clean face (Cl to 1 Al (×2)), so the two faces' values are of unlike states.", "The clean face's top is no saddle.", "The two faces' tops are bound in unlike ways, so their difference includes a change of path."], "doubts": ["Some of these results are doubtful; see the notes after them."], "notes_on_the_results": {"doubts": ["TiCpCl3* moves distant atoms of the slab or the layer by up to 0.7 Å, so its energy may include a change of the face itself.", "In rev-vdW-DF2 4 of 5 starts of TiCpCl3* didn't stay as they were. The lowest of those became TiCpCl* + 2 Cl*, 1.72 eV below the given state, which may be short-lived.", "On PET-MAD 87 of 112 starts of TiCpCl3* broke up, so it may split as it lands. Its state is only the lowest that stayed whole.", "TiCpCl3* on the clean face has a moment, but r²SCAN+rVV10 would make the whole slab a magnet. So that method ran without spin, and its energy includes rev-vdW-DF2's change with spin, of -0.10 eV.", "TiCpCl3* on the clean face has a moment in RPBE that differs from rev-vdW-DF2's by over 2 μB, so that energy may include the slab's own magnetism.", "The top moves distant atoms of the slab or the layer by up to 0.69 Å, so its energy may include a change of the face itself.", "The clean face's top has a moment, but r²SCAN+rVV10 would make the whole slab a magnet. So that method ran without spin, and its energy includes rev-vdW-DF2's change with spin, of -0.16 eV.", "The clean face's top has a moment in RPBE that differs from rev-vdW-DF2's by over 2 μB, so that energy may include the slab's own magnetism."]}, "run_times": ["a search for a fragment's layers with the learned potential PET-MAD (112 atoms): 2,841 s on 16 vCPUs (AMD EPYC).", "anneals by molecular dynamics, and relaxations with a learned potential, and not DFT (110 atoms): 113 s on one shared H100.", "relaxations with a learned potential, and not DFT (110 atoms): 1 s on one shared H100.", "rev-vdW-DF2 relaxation of a slab in our DFT code, 2 runs (110 atoms): 210 to 293 s each on 16 vCPUs (AMD EPYC, Intel Xeon).", "rev-vdW-DF2 single point on a slab in our DFT code, with a search for lower electronic states, 3 runs (110 atoms): 38 to 640 s each on 16 vCPUs (AMD EPYC).", "a search for a fragment's poses with the learned potential PET-MAD (124 atoms): 2,460 s on 16 vCPUs (AMD EPYC).", "a search for a step's saddles with the learned potential PET-MAD, 2 runs (124 atoms): 2,412 to 3,705 s each on 16 vCPUs (Intel Xeon).", "rev-vdW-DF2 search for a saddle and its ends in our DFT code, with the learned potential PET-MAD choosing the steps, 2 runs (124 atoms): 3,017 to 5,033 s each on 16 vCPUs (AMD EPYC, Intel Xeon).", "r²SCAN+rVV10 single point on a slab in our DFT code, with a search for lower electronic states, 2 runs (110 to 124 atoms): 459 to 706 s each on 16 vCPUs (Intel Xeon).", "optB88-vdW single point on a slab in our DFT code, with a search for lower electronic states, 2 runs (110 to 124 atoms): 175 to 245 s each on 16 vCPUs (Intel Xeon).", "RPBE single point on a slab in our DFT code, with a search for lower electronic states, 2 runs (110 to 124 atoms): 66 to 151 s each on 16 vCPUs (AMD EPYC, Intel Xeon).", "rev-vdW-DF2 single point on a slab in our DFT code, with a search for lower electronic states (124 atoms): 477 s on 32 vCPUs (Intel Xeon).", "rev-vdW-DF2 force constants of an adsorbate by finite differences in our DFT code, 3 runs (124 atoms): 1,341 to 4,186 s each on 16 vCPUs (AMD EPYC, Intel Xeon)."]}